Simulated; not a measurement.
{"material": "amorphous SiO₂/largely crystalline HfO₂ with an oxide layer of 75% Sc and 25% Ba", "family": "dipole layers between amorphous silica and largely crystalline hafnia", "design": {"dopant": "Ba", "codopant": "Sc", "share": 75}, "added_cations_1e14_per_cm2": {"Ba": 1.81, "Sc": 5.44}, "method": "Learned potentials made this structure. NEP89 quenched the two films, and PET-MAD relaxed them, and then, with every mass set to 25 u, melted the middle of the stack at 5000 K, held it at 3200 K for 4.5 ps, cooled it to 1400 K in 9 ps and then to 100 K, and relaxed it. r²SCAN at 500 eV (PAW, Γ point, dipole correction) then relaxed it for up to 12 steps, towards 0.12 eV/Å. Atoms tagged 0 stayed where the potentials put them, and those tagged 2 moved as one body. The undoped stacks' and crystalline oxides' values were calculated beforehand in the DFT code, with the same PAW files. A threshold shift is the vacuum step of a blank, which is the same stack with a layer of HfO₂, less this stack's.", "check_against_measurements": "This method missed its check: for six elements, differences between mean shifts were 0.32 V off, where 0.25 was allowed and predicting no change gives 0.44. That supports a large change's direction, and not its size. The other quantities are unchecked. No measured shift was compared for Ba. Measured with Sc alone, in other stacks: −0.05 V for a whole film of its oxide, with fixed charge taken out (Adachi et al., ECS Transactions 11(4), 157, 2007).", "limits": "There is no silicon channel, gate metal or fixed charge, and the layer was put at the interface by hand. The potentials have no explicit long-range electrostatics. PET-MAD's energies favour large dipoles more than r²SCAN's do, so it probably exaggerates differences between layers. The slab's free faces can set its gap. The melt's height is fixed by an assumed volume for each oxide, which the added thickness mostly repeats.", "note": "This is one small glass. Its step scatters from glass to glass by 0.6 to 1.2 V, depending on the layer, so only the mean of many is a prediction. A state's shares are as the DFT code divides it among the atoms, and another division would give other shares.", "zero_of_the_shifts": "The blank only adds HfO₂ to HfO₂, which should shift nothing, yet its vacuum step lies 0.26 ± 0.05 V from that of the stack with no layer, for an unknown cause. So the zero of these shifts is unsure by about that much, and those from the blank were mostly more negative than the measured ones.", "threshold_shift_of_all_cells_V": {"mean": -0.555, "standard_error": 0.081, "cells": 128, "mean_from_the_stack_with_no_layer": -0.291}, "r2SCAN": {"vacuum_step_hafnia_less_silica_eV": -1.484, "slab_gap_eV": 4.476, "highest_filled_state_shares": {"O": 0.95, "Si": 0.02, "Hf": 0.02, "Sc": 0.01, "Ba": 0.0}, "lowest_empty_state_shares": {"O": 0.41, "Si": 0.0, "Hf": 0.58, "Sc": 0.01, "Ba": 0.0}, "threshold_shift_V": -0.138, "largest_force_left_eV_per_angstrom": 0.248, "dopants": {"Ba": {"effective_coordination_number": 6.77, "oxygen_bond_angstrom": 2.842, "share_of_its_oxygens_on_Si": 0.2, "share_of_its_oxygens_on_Hf": 0.73}, "Sc": {"effective_coordination_number": 4.94, "oxygen_bond_angstrom": 2.084, "share_of_its_oxygens_on_Si": 0.35, "share_of_its_oxygens_on_Hf": 0.65}}, "Si_O_Si_bridges": 44, "oxygens_on_one_Si": 8, "O_O_bonds": 0}, "structure_from_the_learned_potentials": {"cell_angstrom": [10.5, 10.5, 29.0], "elements": "O Si O Si O O O Si Si Si Si O O O O O O O Si O O O O O O O O Si Si O O O Si Si Si Si O O O O O Si O Si Si O O Si O O O Si Si Si O O Si O O O O O O O O O O Si Si O O Si O O O O Hf O Hf O Hf O O O O O O O Hf O O O O Hf O Hf Hf Hf Hf Hf O O O O O O O O Hf Hf O O O O O O O O Hf Hf O O Hf O Hf O O Hf O Hf O Hf O O Hf O Hf O Hf Hf O Hf O O Sc O O O Sc O Sc Sc O O Ba Sc O O O O Ba Sc O", "tags": "1110001101110111100011001101110100101100111100011110000000010000010000011221121111111212211212212211222212111121112221121222222221121121221211221111111111111111111", "positions_angstrom": [[9.839, 6.321, 14.516], [3.487, 1.216, 12.21], [6.396, 2.468, 9.962], [8.991, 2.382, 6.457], [5.299, 9.043, 7.356], [9.316, 6.219, 5.371], [9.804, 0.48, 12.255], [8.355, 0.762, 11.599], [4.609, 7.704, 7.939], [9.776, 5.317, 13.222], [6.274, 2.618, 11.58], [1.804, 9.802, 10.006], [9.418, 9.768, 7.719], [8.96, 9.048, 13.893], [7.339, 5.215, 10.004], [1.388, 7.133, 10.321], [4.182, 5.264, 9.818], [3.86, 3.095, 8.244], [1.38, 1.75, 6.816], [6.755, 5.609, 5.364], [2.705, 2.007, 13.369], [4.596, 7.77, 9.544], [10.026, 8.776, 5.37], [5.055, 3.831, 6.105], [6.1, 4.144, 12.068], [8.623, 1.031, 10.026], [8.08, 2.36, 7.811], [4.487, 6.64, 10.713], [0.745, 5.61, 10.424], [0.839, 8.833, 12.383], [10.437, 7.407, 7.569], [0.614, 0.127, 14.436], [5.292, 5.45, 6.037], [2.692, 6.386, 6.388], [2.534, 0.664, 9.477], [8.342, 5.941, 8.997], [5.924, 6.636, 11.53], [9.832, 5.626, 9.638], [0.071, 2.704, 6.73], [8.96, 0.892, 5.753], [1.783, 4.505, 9.792], [10.271, 9.842, 13.329], [0.4, 5.406, 12.022], [0.944, 8.644, 10.707], [9.948, 10.167, 6.22], [8.339, 5.241, 7.556], [8.464, 3.611, 5.538], [7.448, 1.581, 9.065], [7.26, 10.133, 11.96], [5.239, 0.057, 17.609], [5.056, 1.788, 12.264], [4.161, 2.634, 6.722], [5.199, 0.071, 7.871], [8.218, 5.172, 5.937], [0.951, 0.298, 6.218], [2.693, 2.35, 6.051], [10.4, 7.28, 5.938], [2.547, 5.174, 7.481], [3.906, 0.121, 8.85], [9.983, 8.798, 10.074], [8.208, 7.57, 8.838], [5.4, 6.366, 7.404], [3.919, 6.022, 5.354], [6.625, 0.3, 8.579], [1.715, 1.569, 8.38], [2.839, 1.596, 10.757], [4.995, 1.237, 6.745], [9.597, 8.398, 8.568], [3.162, 4.442, 8.809], [3.12, 7.67, 7.282], [1.366, 6.71, 5.536], [6.978, 5.423, 11.575], [5.561, 7.877, 17.734], [1.951, 9.669, 23.642], [1.952, 6.171, 23.646], [10.152, 2.325, 16.006], [4.103, 4.584, 19.438], [1.949, 2.668, 23.642], [7.049, 9.493, 18.312], [10.494, 6.159, 19.966], [4.323, 0.69, 19.356], [3.057, 6.339, 19.222], [7.465, 0.946, 14.756], [5.532, 6.248, 19.929], [10.421, 4.318, 17.608], [4.356, 4.421, 21.633], [5.38, 4.506, 17.856], [9.606, 4.427, 21.631], [3.102, 7.92, 23.218], [5.619, 9.616, 19.963], [0.378, 9.714, 20.034], [9.609, 7.919, 21.633], [0.361, 8.212, 17.903], [3.098, 0.919, 23.215], [6.877, 0.922, 21.829], [1.251, 2.582, 17.596], [0.516, 9.669, 22.113], [5.767, 6.171, 22.117], [4.185, 7.932, 19.43], [9.68, 8.002, 19.513], [9.602, 0.926, 21.63], [1.631, 4.421, 21.828], [9.642, 9.673, 23.581], [9.64, 2.673, 23.582], [7.942, 7.549, 18.68], [9.644, 6.171, 23.588], [0.083, 0.748, 17.924], [7.726, 0.977, 18.192], [1.593, 9.794, 18.388], [9.682, 4.311, 19.541], [6.881, 4.422, 21.827], [2.597, 3.827, 18.473], [0.377, 2.632, 19.871], [8.405, 9.685, 19.806], [4.352, 0.92, 21.632], [7.203, 6.17, 23.645], [4.393, 9.672, 23.59], [9.962, 3.858, 13.955], [6.766, 9.913, 13.884], [8.348, 0.921, 23.214], [3.038, 9.624, 19.856], [4.393, 6.168, 23.586], [8.352, 7.92, 23.216], [1.636, 7.92, 21.826], [3.098, 4.418, 23.216], [7.2, 2.673, 23.643], [6.883, 7.919, 21.828], [5.763, 2.672, 22.116], [7.202, 9.669, 23.643], [9.364, 0.966, 19.574], [2.167, 2.838, 15.86], [5.764, 9.67, 22.117], [8.356, 2.682, 19.878], [7.635, 3.008, 16.573], [0.513, 2.671, 22.113], [7.809, 5.947, 16.295], [8.35, 4.421, 23.216], [1.627, 0.92, 21.826], [4.634, 8.87, 16.073], [0.515, 6.172, 22.117], [5.222, 2.568, 19.754], [6.708, 6.098, 17.955], [4.358, 7.926, 21.635], [4.39, 2.67, 23.585], [6.942, 2.969, 18.477], [3.346, 7.873, 14.962], [3.103, 8.627, 17.541], [6.438, 8.217, 14.986], [8.395, 7.698, 15.409], [3.474, 7.054, 11.887], [0.931, 2.211, 14.388], [8.635, 1.023, 16.324], [7.711, 2.154, 12.173], [4.938, 10.328, 14.755], [1.792, 6.305, 16.908], [2.933, 8.434, 13.113], [8.218, 9.382, 16.651], [8.29, 5.579, 12.511], [7.88, 4.813, 18.868], [2.68, 1.088, 18.19], [4.723, 2.297, 15.295], [9.106, 4.166, 15.946], [3.537, 10.118, 12.394]]}, "structure_after_r2SCAN": {"cell_angstrom": [10.5, 10.5, 29.0], "elements": "O Si O Si O O O Si Si Si Si O O O O O O O Si O O O O O O O O Si Si O O O Si Si Si Si O O O O O Si O Si Si O O Si O O O Si Si Si O O Si O O O O O O O O O O Si Si O O Si O O O O Hf O Hf O Hf O O O O O O O Hf O O O O Hf O Hf Hf Hf Hf Hf O O O O O O O O Hf Hf O O O O O O O O Hf Hf O O Hf O Hf O O Hf O Hf O Hf O O Hf O Hf O Hf Hf O Hf O O Sc O O O Sc O Sc Sc O O Ba Sc O O O O Ba Sc O", "tags": "1110001101110111100011001101110100101100111100011110000000010000010000011221121111111212211212212211222212111121112221121222222221121121221211221111111111111111111", "positions_angstrom": [[10.218, 6.106, 14.326], [3.601, 0.911, 12.038], [6.438, 2.437, 9.986], [8.991, 2.382, 6.457], [5.299, 9.043, 7.356], [9.316, 6.219, 5.371], [9.798, 0.271, 12.199], [8.374, 0.616, 11.506], [4.609, 7.704, 7.939], [9.932, 5.032, 13.153], [6.314, 2.526, 11.603], [1.787, 9.724, 9.851], [9.418, 9.768, 7.719], [8.912, 8.51, 13.39], [7.384, 5.189, 10.03], [1.456, 7.007, 10.261], [4.201, 5.233, 9.825], [3.86, 3.095, 8.244], [1.38, 1.75, 6.816], [6.755, 5.609, 5.364], [2.704, 1.226, 13.326], [4.674, 7.727, 9.544], [10.026, 8.776, 5.37], [5.055, 3.831, 6.105], [6.199, 4.053, 12.103], [8.695, 1.047, 9.982], [8.08, 2.36, 7.811], [4.561, 6.594, 10.707], [0.764, 5.506, 10.348], [0.988, 8.749, 12.284], [10.437, 7.407, 7.569], [0.26, -0.337, 14.461], [5.292, 5.45, 6.037], [2.692, 6.386, 6.388], [2.512, 0.62, 9.435], [8.342, 5.941, 8.997], [6.004, 6.576, 11.575], [9.844, 5.608, 9.594], [0.071, 2.704, 6.73], [8.96, 0.892, 5.753], [1.788, 4.4, 9.732], [10.197, 9.477, 13.13], [0.461, 5.124, 11.902], [1.045, 8.529, 10.619], [9.948, 10.167, 6.22], [8.339, 5.241, 7.556], [8.464, 3.611, 5.538], [7.474, 1.566, 9.06], [7.295, 9.936, 11.617], [5.559, -0.67, 17.203], [5.038, 1.748, 12.248], [4.161, 2.634, 6.722], [5.199, 0.071, 7.871], [8.218, 5.172, 5.937], [0.951, 0.298, 6.218], [2.693, 2.35, 6.051], [10.4, 7.28, 5.938], [2.547, 5.174, 7.481], [3.906, 0.121, 8.85], [10.036, 8.688, 10.083], [8.208, 7.57, 8.838], [5.4, 6.366, 7.404], [3.919, 6.022, 5.354], [6.625, 0.3, 8.579], [1.715, 1.569, 8.38], [2.812, 1.509, 10.744], [4.995, 1.237, 6.745], [9.597, 8.398, 8.568], [3.162, 4.442, 8.809], [3.12, 7.67, 7.282], [1.366, 6.71, 5.536], [7.06, 5.337, 11.616], [5.879, 7.135, 17.371], [2.311, 8.912, 23.274], [2.312, 5.414, 23.278], [10.285, 1.759, 15.837], [4.46, 3.825, 19.106], [2.31, 1.911, 23.274], [7.387, 8.74, 17.938], [10.803, 5.417, 19.627], [4.641, -0.063, 18.993], [3.42, 5.546, 18.849], [7.395, 0.11, 14.493], [5.926, 5.493, 19.56], [10.86, 3.656, 17.36], [4.716, 3.664, 21.265], [5.697, 3.745, 17.503], [9.966, 3.67, 21.263], [3.462, 7.162, 22.85], [5.952, 8.879, 19.57], [0.705, 8.965, 19.681], [9.97, 7.162, 21.265], [0.695, 7.487, 17.556], [3.459, 0.162, 22.847], [7.237, 0.164, 21.461], [1.561, 1.874, 17.345], [0.876, 8.912, 21.745], [6.127, 5.414, 21.749], [4.5, 7.169, 19.076], [10.013, 7.246, 19.145], [9.963, 0.168, 21.262], [1.991, 3.664, 21.46], [10.003, 8.916, 23.213], [10.001, 1.916, 23.214], [8.275, 6.767, 18.312], [10.004, 5.414, 23.22], [0.45, 0.018, 17.597], [8.088, 0.218, 17.791], [1.915, 9.053, 18.055], [10.0, 3.574, 19.186], [7.241, 3.665, 21.459], [3.004, 2.89, 18.302], [0.69, 1.894, 19.514], [8.736, 8.928, 19.421], [4.713, 0.163, 21.264], [7.564, 5.413, 23.277], [4.754, 8.915, 23.222], [10.094, 3.573, 13.895], [6.742, 9.232, 13.405], [8.708, 0.164, 22.846], [3.365, 8.904, 19.532], [4.754, 5.411, 23.218], [8.713, 7.163, 22.848], [1.996, 7.163, 21.458], [3.459, 3.661, 22.848], [7.56, 1.916, 23.275], [7.244, 7.162, 21.46], [6.123, 1.915, 21.748], [7.562, 8.912, 23.275], [9.682, 0.219, 19.199], [2.318, 2.368, 15.601], [6.124, 8.912, 21.749], [8.664, 1.958, 19.504], [7.731, 2.199, 16.128], [0.874, 1.914, 21.745], [7.96, 5.314, 15.828], [8.711, 3.664, 22.848], [1.988, 0.163, 21.458], [4.86, 8.16, 15.771], [0.876, 5.415, 21.749], [5.604, 1.78, 19.402], [6.993, 5.366, 17.575], [4.718, 7.169, 21.267], [4.75, 1.913, 23.217], [7.248, 2.162, 18.076], [3.428, 7.313, 14.748], [3.436, 7.84, 17.297], [6.551, 7.594, 14.629], [8.551, 7.102, 14.977], [3.542, 7.013, 11.858], [0.97, 1.795, 14.222], [8.899, 0.252, 15.833], [7.704, 1.941, 12.206], [4.828, 9.523, 14.261], [2.026, 5.629, 16.366], [3.208, 8.444, 13.089], [8.538, 8.645, 16.278], [8.39, 5.445, 12.569], [8.349, 3.968, 18.091], [3.053, 0.298, 17.72], [4.942, 1.571, 15.179], [9.185, 3.515, 15.912], [3.902, 9.852, 11.867]]}, "run_times": ["melt and quench of 2 cells with the learned potential PET-MAD, 64 runs (163 atoms): 2,089 to 5,390 s each on 4 vCPUs (AMD EPYC, Intel Xeon).", "r²SCAN relaxation, 128 runs (163 atoms): 116 to 1,160 s each on 16 vCPUs (AMD EPYC, Intel Xeon).", "HSE06 single point, 4 runs (163 atoms): 442 to 1,558 s each on 16 vCPUs (AMD EPYC, Intel Xeon)."]}